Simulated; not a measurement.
{"material": "amorphous SiO₂/largely crystalline HfO₂ with an oxide layer of Cs", "family": "dipole layers between amorphous silica and largely crystalline hafnia", "design": {"dopant": "Cs", "codopant": null, "share": 50}, "added_cations_1e14_per_cm2": {"Cs": 7.26}, "method": "Learned potentials made this structure. NEP89 quenched the two films, and PET-MAD relaxed them, and then, with every mass set to 25 u, melted the middle of the stack at 5000 K, held it at 3200 K for 4.5 ps, cooled it to 1400 K in 9 ps and then to 100 K, and relaxed it. r²SCAN at 500 eV (PAW, Γ point, dipole correction) then relaxed it for up to 12 steps, towards 0.12 eV/Å. Atoms tagged 0 stayed where the potentials put them, and those tagged 2 moved as one body. The undoped stacks' and crystalline oxides' values were calculated beforehand in the DFT code, with the same PAW files. A threshold shift is the vacuum step of a blank, which is the same stack with a layer of HfO₂, less this stack's.", "check_against_measurements": "This method missed its check: for six elements, differences between mean shifts were 0.32 V off, where 0.25 was allowed and predicting no change gives 0.44. That supports a large change's direction, and not its size. The other quantities are unchecked. No measured shift was compared for Cs.", "limits": "There is no silicon channel, gate metal or fixed charge, and the layer was put at the interface by hand. The potentials have no explicit long-range electrostatics. PET-MAD's energies favour large dipoles more than r²SCAN's do, so it probably exaggerates differences between layers. The slab's free faces can set its gap. The melt's height is fixed by an assumed volume for each oxide, which the added thickness mostly repeats.", "note": "This is one small glass. Its step scatters from glass to glass by 0.6 to 1.2 V, depending on the layer, so only the mean of many is a prediction. A state's shares are as the DFT code divides it among the atoms, and another division would give other shares.", "zero_of_the_shifts": "The blank only adds HfO₂ to HfO₂, which should shift nothing, yet its vacuum step lies 0.26 ± 0.05 V from that of the stack with no layer, for an unknown cause. So the zero of these shifts is unsure by about that much, and those from the blank were mostly more negative than the measured ones.", "threshold_shift_of_all_cells_V": {"mean": -2.41, "standard_error": 0.131, "cells": 118, "mean_from_the_stack_with_no_layer": -2.133}, "r2SCAN": {"vacuum_step_hafnia_less_silica_eV": -1.586, "slab_gap_eV": 3.606, "highest_filled_state_shares": {"Si": 0.04, "O": 0.94, "Hf": 0.0, "Cs": 0.02}, "lowest_empty_state_shares": {"Si": 0.0, "O": 0.41, "Hf": 0.59, "Cs": 0.0}, "threshold_shift_V": 0.106, "largest_force_left_eV_per_angstrom": 0.066, "dopants": {"Cs": {"effective_coordination_number": 5.42, "oxygen_bond_angstrom": 3.101, "share_of_its_oxygens_on_Si": 0.54, "share_of_its_oxygens_on_Hf": 0.46}}, "Si_O_Si_bridges": 46, "oxygens_on_one_Si": 4, "O_O_bonds": 0}, "structure_from_the_learned_potentials": {"cell_angstrom": [10.5, 10.5, 31.0], "elements": "Si O Si O O O O O O Si O O Si O O O Si O O O Si O O O Si O O O O O Si O Si Si Si Si Si Si O O O O O Si Si O O O Si O O Si O Si Si O O Si O Si O O O O Si O O O O O Si O O Hf O O O O O O O O Hf Hf O Hf O O Hf O O O O O O O O O Hf Hf Hf Hf Hf Hf Hf O Hf O O O O O Hf Hf Hf Hf O O O Hf O O O Hf O O O Hf O O O O O Hf Hf O O O O Hf O Hf O O O Cs Cs O Cs Cs Cs Cs O Cs O Cs", "tags": "001010011000010001111111000001010000111000110110110101100110010001101110211221221112112121212112221212111221111211212211222211222212122112121221111111111111", "positions_angstrom": [[4.132, 8.754, 6.176], [2.688, 8.373, 5.474], [8.924, 10.302, 12.933], [7.721, 10.191, 6.537], [8.612, 8.766, 12.402], [3.812, 10.216, 6.783], [1.936, 1.716, 6.294], [3.977, 2.753, 10.486], [3.499, 8.83, 12.631], [5.612, 3.394, 6.887], [0.353, 2.418, 8.384], [10.269, 0.332, 6.89], [8.254, 7.881, 8.711], [9.522, 2.774, 10.583], [8.756, 3.938, 8.146], [3.432, 5.638, 8.594], [9.342, 2.672, 8.977], [1.48, 1.895, 10.757], [2.0, 6.646, 12.837], [6.486, 2.218, 10.742], [3.498, 7.292, 13.271], [5.774, 4.719, 10.88], [7.725, 3.127, 13.018], [1.445, 6.276, 10.246], [0.407, 1.832, 6.845], [3.043, 1.366, 8.563], [9.001, 9.326, 8.694], [4.945, 4.82, 6.464], [0.233, 7.231, 5.795], [9.971, 6.677, 11.914], [9.237, 6.753, 6.234], [3.403, 8.014, 10.023], [8.638, 3.799, 6.519], [2.546, 6.866, 9.219], [3.883, 5.871, 7.039], [1.753, 7.31, 6.321], [1.015, 7.064, 11.602], [6.461, 3.38, 14.111], [3.275, 0.1, 10.8], [9.83, 2.774, 6.018], [2.514, 5.866, 6.144], [5.71, 3.415, 8.492], [0.487, 2.878, 12.992], [0.128, 2.105, 11.671], [7.04, 8.724, 6.318], [5.707, 4.739, 13.606], [10.049, 0.578, 12.024], [8.46, 1.379, 8.499], [5.457, 3.314, 10.101], [7.478, 0.469, 12.471], [4.424, 7.41, 7.064], [8.473, 7.333, 11.732], [5.634, 8.903, 5.513], [5.882, 5.606, 12.245], [6.866, 1.922, 12.278], [9.16, 6.843, 7.857], [8.917, 5.226, 5.806], [2.909, 1.563, 10.15], [8.021, 7.363, 10.188], [3.354, 1.25, 6.995], [6.888, 8.104, 7.839], [9.202, 10.288, 14.49], [7.098, 3.296, 6.222], [4.581, 2.198, 6.483], [8.854, 0.055, 7.649], [1.284, 8.67, 11.331], [5.614, 2.108, 13.384], [1.863, 7.658, 7.941], [7.334, 6.379, 12.405], [4.636, 6.609, 12.305], [2.88, 9.088, 11.139], [8.114, 7.74, 5.571], [9.168, 1.544, 25.472], [4.608, 0.9, 18.354], [5.621, 9.533, 18.31], [6.358, 1.542, 25.522], [9.168, 5.047, 25.47], [10.345, 8.193, 21.114], [1.428, 3.293, 23.71], [3.924, 8.543, 25.473], [8.207, 10.316, 19.839], [2.47, 5.035, 21.936], [9.41, 10.057, 21.432], [10.463, 10.291, 25.099], [10.301, 5.33, 21.365], [3.804, 3.466, 21.164], [3.919, 1.549, 25.468], [5.678, 2.998, 21.196], [7.796, 1.544, 23.999], [5.059, 8.422, 21.291], [3.96, 6.792, 23.513], [0.838, 3.334, 19.974], [9.174, 8.545, 25.473], [2.913, 1.516, 21.816], [6.866, 7.11, 20.024], [3.916, 5.047, 25.474], [6.358, 5.042, 25.523], [3.953, 3.3, 23.513], [7.012, 1.928, 20.324], [5.213, 6.793, 25.099], [8.786, 6.713, 20.994], [2.547, 5.044, 23.997], [0.285, 5.049, 18.909], [1.473, 6.744, 21.361], [5.697, 6.505, 21.604], [6.679, 3.294, 23.71], [10.465, 6.793, 25.094], [6.336, 1.918, 18.467], [8.585, 3.248, 19.981], [8.286, 1.492, 21.93], [0.703, 0.72, 18.189], [9.205, 3.292, 23.516], [1.63, 1.42, 19.637], [9.86, 3.071, 21.409], [7.795, 5.044, 23.999], [3.797, 10.096, 21.417], [9.208, 10.292, 23.515], [1.109, 5.044, 25.52], [2.497, 8.497, 21.88], [6.523, 9.141, 19.993], [1.108, 1.542, 25.526], [6.365, 8.545, 25.524], [6.682, 10.292, 23.707], [5.208, 3.294, 25.097], [7.896, 8.58, 21.867], [5.597, 0.351, 20.729], [6.684, 6.795, 23.712], [5.216, 10.292, 25.097], [1.432, 10.294, 23.711], [3.958, 10.29, 23.516], [4.616, 5.31, 20.615], [9.208, 6.795, 23.513], [7.484, 5.398, 21.896], [2.551, 8.545, 23.999], [2.544, 1.544, 24.0], [0.206, 1.121, 21.156], [3.456, 2.529, 19.36], [1.434, 6.795, 23.705], [9.216, 6.279, 19.085], [10.459, 3.292, 25.099], [3.081, 10.379, 19.573], [7.8, 8.544, 24.0], [1.115, 8.542, 25.522], [1.659, 6.398, 19.454], [3.918, 0.916, 16.633], [9.017, 2.009, 16.797], [9.669, 8.837, 17.336], [3.719, 7.25, 14.816], [5.794, 9.896, 14.905], [9.682, 4.927, 14.376], [6.359, 4.924, 18.019], [1.713, 0.391, 14.413], [6.797, 3.411, 15.622], [3.165, 8.028, 17.515], [0.488, 4.685, 17.086], [2.91, 4.042, 15.166]]}, "structure_after_r2SCAN": {"cell_angstrom": [10.5, 10.5, 31.0], "elements": "Si O Si O O O O O O Si O O Si O O O Si O O O Si O O O Si O O O O O Si O Si Si Si Si Si Si O O O O O Si Si O O O Si O O Si O Si Si O O Si O Si O O O O Si O O O O O Si O O Hf O O O O O O O O Hf Hf O Hf O O Hf O O O O O O O O O Hf Hf Hf Hf Hf Hf Hf O Hf O O O O O Hf Hf Hf Hf O O O Hf O O O Hf O O O Hf O O O O O Hf Hf O O O O Hf O Hf O O O Cs Cs O Cs Cs Cs Cs O Cs O Cs", "tags": "001010011000010001111111000001010000111000110110110101100110010001101110211221221112112121212112221212111221111211212211222211222212122112121221111111111111", "positions_angstrom": [[4.132, 8.754, 6.176], [2.688, 8.373, 5.474], [8.87, 10.249, 12.863], [7.721, 10.191, 6.537], [8.604, 8.696, 12.381], [3.812, 10.216, 6.783], [1.936, 1.716, 6.294], [3.957, 2.73, 10.497], [3.447, 8.764, 12.63], [5.612, 3.394, 6.887], [0.353, 2.418, 8.384], [10.269, 0.332, 6.89], [8.254, 7.881, 8.711], [9.508, 2.767, 10.582], [8.756, 3.938, 8.146], [3.432, 5.638, 8.594], [9.342, 2.672, 8.977], [1.457, 1.87, 10.76], [1.945, 6.588, 12.795], [6.461, 2.137, 10.654], [3.454, 7.202, 13.21], [5.783, 4.669, 10.837], [7.644, 3.001, 12.966], [1.425, 6.25, 10.207], [0.407, 1.832, 6.845], [3.043, 1.366, 8.563], [9.001, 9.326, 8.694], [4.945, 4.82, 6.464], [0.233, 7.231, 5.795], [9.931, 6.614, 11.853], [9.237, 6.753, 6.234], [3.39, 8.01, 10.025], [8.638, 3.799, 6.519], [2.546, 6.866, 9.219], [3.883, 5.871, 7.039], [1.753, 7.31, 6.321], [0.972, 7.023, 11.559], [6.34, 3.256, 14.007], [3.242, 0.076, 10.806], [9.83, 2.774, 6.018], [2.514, 5.866, 6.144], [5.71, 3.415, 8.492], [0.421, 2.81, 13.0], [0.092, 2.058, 11.658], [7.04, 8.724, 6.318], [5.651, 4.656, 13.528], [9.993, 0.534, 11.967], [8.46, 1.379, 8.499], [5.436, 3.269, 10.079], [7.414, 0.362, 12.37], [4.424, 7.41, 7.064], [8.434, 7.274, 11.705], [5.634, 8.903, 5.513], [5.839, 5.555, 12.196], [6.795, 1.813, 12.191], [9.16, 6.843, 7.857], [8.917, 5.226, 5.806], [2.889, 1.543, 10.154], [7.979, 7.342, 10.17], [3.354, 1.25, 6.995], [6.888, 8.104, 7.839], [9.113, 10.246, 14.424], [7.098, 3.296, 6.222], [4.581, 2.198, 6.483], [8.854, 0.055, 7.649], [1.242, 8.632, 11.307], [5.506, 2.007, 13.237], [1.863, 7.658, 7.941], [7.284, 6.339, 12.384], [4.578, 6.542, 12.214], [2.839, 9.065, 11.142], [8.114, 7.74, 5.571], [9.079, 1.305, 25.203], [4.521, 0.673, 18.1], [5.52, 9.294, 18.059], [6.27, 1.303, 25.254], [9.08, 4.807, 25.201], [10.231, 7.951, 20.853], [1.34, 3.054, 23.442], [3.835, 8.304, 25.204], [8.112, 10.074, 19.572], [2.362, 4.795, 21.673], [9.312, 9.814, 21.163], [10.374, 10.052, 24.83], [10.179, 5.081, 21.098], [3.696, 3.226, 20.905], [3.83, 1.31, 25.199], [5.573, 2.767, 20.915], [7.707, 1.305, 23.731], [4.95, 8.196, 21.022], [3.871, 6.553, 23.245], [0.75, 3.1, 19.719], [9.086, 8.306, 25.204], [2.824, 1.288, 21.557], [6.758, 6.885, 19.774], [3.827, 4.808, 25.205], [6.269, 4.803, 25.255], [3.865, 3.061, 23.245], [6.912, 1.696, 20.061], [5.124, 6.554, 24.83], [8.673, 6.475, 20.726], [2.459, 4.805, 23.729], [0.176, 4.815, 18.665], [1.362, 6.509, 21.113], [5.586, 6.288, 21.361], [6.59, 3.054, 23.441], [10.377, 6.554, 24.826], [6.257, 1.67, 18.212], [8.492, 3.015, 19.711], [8.2, 1.254, 21.659], [0.67, 0.54, 17.824], [9.116, 3.053, 23.247], [1.532, 1.201, 19.328], [9.762, 2.823, 21.134], [7.707, 4.805, 23.73], [3.697, 9.864, 21.149], [9.119, 10.053, 23.246], [1.02, 4.805, 25.252], [2.396, 8.259, 21.613], [6.425, 8.911, 19.734], [1.02, 1.303, 25.258], [6.276, 8.306, 25.256], [6.593, 10.053, 23.438], [5.12, 3.055, 24.828], [7.788, 8.356, 21.607], [5.501, 0.119, 20.474], [6.595, 6.556, 23.444], [5.127, 10.053, 24.829], [1.343, 10.055, 23.442], [3.87, 10.051, 23.247], [4.518, 5.085, 20.387], [9.12, 6.556, 23.244], [7.374, 5.164, 21.635], [2.462, 8.306, 23.73], [2.456, 1.305, 23.731], [0.111, 0.852, 20.831], [3.365, 2.305, 19.09], [1.346, 6.556, 23.436], [9.109, 6.053, 18.822], [10.37, 3.053, 24.83], [2.975, 10.156, 19.313], [7.712, 8.305, 23.732], [1.027, 8.303, 25.253], [1.554, 6.152, 19.218], [3.86, 0.706, 16.377], [8.91, 1.88, 16.545], [9.578, 8.675, 17.059], [3.714, 7.091, 14.742], [5.745, 9.667, 14.74], [9.564, 4.868, 14.276], [6.214, 4.716, 17.836], [1.61, 0.321, 14.507], [6.615, 3.225, 15.527], [3.048, 7.793, 17.363], [0.436, 4.478, 16.85], [2.808, 3.911, 14.962]]}, "run_times": ["melt and quench of 2 cells with the learned potential PET-MAD, 64 runs (156 atoms): 2,062 to 5,764 s each on 4 vCPUs (AMD EPYC, Intel Xeon).", "r²SCAN relaxation, 125 runs (156 atoms): 145 to 1,074 s each on 16 vCPUs (AMD EPYC, Intel Xeon).", "HSE06 single point, 4 runs (156 atoms): 440 to 993 s each on 16 vCPUs (AMD EPYC, Intel Xeon)."]}